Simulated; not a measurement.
{"formula": "K3PtH5", "space_group": "P4/mbm", "property": "relaxed structure and formation energy", "method": {"name": "r²SCAN", "program": "dft", "known_error": "On compounds other than oxides and halides in our tests, it missed measured formation enthalpies by 0.06 eV per atom and volumes by 1.6% on average. Its competing phases and elements may have used one too. Put on one zero, their energies agreed within 0.13 meV per atom in nine of ten, but about one magnetic run in fifty ended in another state."}, "notes": ["A learned potential took the relaxation's first steps, and DFT finished it. No distortion of lower symmetry was looked for, except any that an order of spins or orbitals brings, so the crystal may be unstable against one.", "The values with spin–orbit coupling rest on a further run, with no atom moved. All the others leave it out.", "The hull is built from a list of measured and predicted phases of these elements, in the same method. Most of those were relaxed by a learned potential and then loosely by DFT, which in a few left the potential's cell as it was.", "In our tests the cohesive energies of 22 transition metals missed by 0.4 eV per atom on average, and a compound carries its elements' errors in proportion.", "The formation energy leaves out zero-point energy, which matters with so much hydrogen.", "A label such as K1 counts that element's sites, in the structure's order.", "The formation energy is relative to bcc K, fcc Pt and H₂ molecules.", "Our list of phases has no other structure of this formula, so none was compared.", "The gap in r²SCAN is typically 20 to 30% too narrow, by our tests."], "values": {"formation_energy_eV_per_atom": -0.443, "energy_above_hull_meV_per_atom": 4, "cohesive_energy_eV_per_atom": 2.65, "band_gap_eV": 3.47, "gap_is_direct": false, "least_direct_gap_eV": 3.82, "density_g_per_cm3": 3.41, "volume_Å3_per_atom": 17.19, "magnetic_order": "none", "formation_energy_with_spin_orbit_eV_per_atom": -0.436, "band_gap_with_spin_orbit_eV": 3.44, "least_direct_gap_with_spin_orbit_eV": 3.64, "dimensions_of_bonding": 3, "is_polar": false, "nearest_neighbours_Å": {"Pt–H": 1.65, "K–H": 2.69}, "neighbours": {"K1": "10 H (2 at 2.86 and 8 at 3.18 Å)", "K2": "8 H (2 at 2.69, 2 at 2.72 and 4 at 2.82 Å)", "Pt": "4 H at 1.65 Å [PtH₄ square]", "H1": "6 K (4 at 2.69 and 2 at 2.86 Å)", "H2": "1 Pt at 1.65 Å and 5 K (1 at 2.72, 2 at 2.82 and 2 at 3.18 Å)"}, "shortest_distances_of_other_pairs_Å": {"K–Pt": 3.44, "K–K": 3.81}, "lowest_mixture_of_other_formulas": [{"formula": "K2PtH4", "space_group": "P4_2/mnm", "share_of_atoms": 0.778, "formation_energy_eV_per_atom": -0.491, "structure_is_from": "the Materials Project"}, {"formula": "KH", "space_group": "Fm-3m", "share_of_atoms": 0.222, "formation_energy_eV_per_atom": -0.292, "structure_is_from": "the Materials Project"}], "energy_above_that_mixture_meV_per_atom": 4}, "structure": {"cell": {"a": 7.356, "c": 5.719}, "sites": [["K", "2a", 0, 0, 0], ["K", "4h", 0.1833, 0.6833, 0.5], ["Pt", "2d", 0, 0.5, 0], ["H", "2b", 0, 0, 0.5], ["H", "8k", 0.3869, 0.8869, 0.2011]], "relaxed_in": "r²SCAN", "before_relaxation": {"source": "a calculated one from the Materials Project", "space_group": "P4/mbm", "cell": {"a": 7.36, "c": 5.714}, "sites": [["K", "2a", 0, 0, 0], ["K", "4h", 0.1838, 0.6838, 0.5], ["Pt", "2d", 0, 0.5, 0], ["H", "2b", 0, 0, 0.5], ["H", "8k", 0.3869, 0.8869, 0.2014]]}}, "notes_on_the_results": {"notes": ["The relaxed crystal is itself among the listed phases, one from the Materials Project, and the Materials Project or the COD lists a sample in its space group.", "No moments survive from a start with parallel spins.", "The band gap is indirect, from Z to a point near k = (0.29, 0.29, 0). The least direct gap lies at a point near k = (0.25, 0.25, 0). Here k is in the reciprocal axes of the conventional cell."]}, "run_times": {"relaxation_and_ground_state": ["r²SCAN single point, 3 runs (18 atoms): from 8 s (24 k-points) to 15 s (36 k-points, spin-polarised) on 4 vCPUs (AMD EPYC), summing to 37 s.", "r²SCAN relaxation (18 atoms, 36 k-points, 5 steps): 14 s on 4 vCPUs (AMD EPYC).", "r²SCAN single point with band energies (18 atoms, 36 k-points, bands at 40 k-points): 6 s on 16 vCPUs (AMD EPYC).", "r²SCAN single point with band energies, 2 runs (18 atoms, 36 k-points): 10 s (bands at 22 k-points) and 10 s (bands at 6 k-points) on 4 vCPUs (AMD EPYC).", "r²SCAN+SOC single point with band energies (18 atoms, 24 k-points, bands at 13 k-points): 9 s on 16 vCPUs (AMD EPYC).", "Together these used 8.7 vCPU-minutes."]}}